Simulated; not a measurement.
{"formula": "Bi3O3(AsO4)", "space_group": "R3m", "property": "band gap", "method": {"name": "HSE06, without phonons or spin–orbit coupling, but for the values that name the coupling", "program": "dft", "known_error": "In our tests on 56 compounds of Tl, Pb or Bi, HSE06 without spin–orbit coupling missed the measured gap by 0.5 eV on average, and was usually too wide."}, "notes": ["The change that spin–orbit coupling makes to the gap is from HSE06 made self-consistent with it.", "In our tests on 16 gaps under 4 eV, HSE06 with the coupling was 0.2 eV narrower than measured on average, and it can be 1 eV narrower in an ionic crystal.", "Coordinates of k are in the reciprocal axes of the conventional cell."], "structure": {"cell": {"a": 7.977, "c": 9.29}, "sites": [["Bi", "9b", 0.1563, 0.8437, 0], ["As", "3a", 0, 0, 0.6456], ["O", "3a", 0, 0, 0.8309], ["O", "9b", 0.2083, 0.7917, 0.7457], ["O", "9b", 0.2177, 0.7823, 0.2473]], "relaxed_in": "r²SCAN", "starting_structure": "a calculated one, made by putting other elements into a structure from the Materials Project or the Crystallography Open Database and relaxing it with the learned potential PET-OMat"}, "values": {"band_gap_eV": 3.4, "gap_type": "direct", "valence_top_at": "zone-boundary point k = (0.5, 0, 0.5)", "conduction_bottom_at": "zone-boundary point k = (0.5, 0, 0.5)", "least_direct_gap_eV": 3.4, "band_gap_with_spin_orbit_eV": 3.06, "gap_type_with_spin_orbit": "indirect", "least_direct_gap_with_spin_orbit_eV": 3.19}, "ground_state": {"method": "r²SCAN", "program": "dft", "energy_above_hull_meV_per_atom": 57, "band_gap_eV": 2.71, "band_gap_with_spin_orbit_eV": 2.39, "magnetic_order": "none"}, "run_times": {"this_property": ["HSE06 single point with band energies, 2 runs (11 atoms, bands at 3 k-points): 16 s (3×3×3 k-mesh) and 21 s (54 k-points) on 16 vCPUs (AMD EPYC).", "HSE06+SOC single point with band energies (11 atoms, 3×3×3 k-mesh, bands at 3 k-points): 2.2 min on 16 vCPUs (AMD EPYC).", "Together these used 45 vCPU-minutes."]}}